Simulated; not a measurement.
{"formula": "BaNpO3", "space_group": "Pm-3m", "property": "a calculation that gave no result", "of": {"calculation": "the dielectric response"}, "method": {"name": "the dielectric response, for the crystal as relaxed in r²SCAN", "program": "dft"}, "notes": ["Perturbation theory here doesn't take r²SCAN with spin. So this calculation moves atoms for the vibrations and the Born charges, and takes the electronic permittivity from HSE06, or failing that from PBEsol. It also repeats the whole in PBEsol, for comparison.", "The remaining notes are on the crystal's structure and ground state.", "A real form can lie above another if it is made at high pressure or temperature. DFT can also misrank two forms, as r²SCAN puts rutile above anatase, and hcp Co above bcc.", "A partly filled 5f shell has several states in r²SCAN, and a calculation can end in one that is up to 0.1 eV per atom above the lowest, with another gap and another ranking of the magnetic orders.", "The ground state's moments on neptunium are the spins alone, without the orbital moments that spin–orbit coupling brings. The real moments on neptunium, and their order, may be quite different, or they may vanish.", "r²SCAN puts the filled 5f levels of neptunium too high and the empty ones too low, so the real gap may be much wider than r²SCAN's, as it was by 1.5 to 2 eV in our tests of three dioxides.", "With spin–orbit coupling a gap in r²SCAN is usually too narrow, so it needn't be nearer the real one than the gap without.", "r²SCAN can choose the wrong magnetic order, or give one to a crystal that really has none."], "caution": "The crystal's structure or ground state is in some doubt; see the notes after the results.", "structure": {"cell": {"a": 4.434}, "sites": [["Ba", "1a", 0, 0, 0], ["Np", "1b", 0.5, 0.5, 0.5], ["O", "3c", 0, 0.5, 0.5]], "relaxed_in": "r²SCAN", "starting_structure": "a calculated one from the Materials Project"}, "ground_state": {"method": "r²SCAN", "program": "dft", "energy_above_hull_meV_per_atom": 44, "magnetic_order": "antiferromagnetic", "kind_of_order_is_decided_in_this_method": false}, "notes_on_the_results": {"notes": ["The electrons settled in another state.", "The remaining notes are on the crystal's structure and ground state.", "The crystal lies 44 meV per atom above another structure of this formula, one built by analogy with a form of BaPuO₃, in space group Pnma.", "The magnetic order is undecided, since the states that were compared may fill their orbitals differently.", "Against the structure on which the magnetic orders were first compared, the lowest one's relaxation strains the crystal by up to 1.7%."]}, "run_times": {"this_calculation": ["r²SCAN single point with Berry-phase polarisation, 4 runs (10 atoms, 405 k-points, spin-polarised): 1.7 to 4.6 min each on 16 vCPUs, summing to 13 min."]}}